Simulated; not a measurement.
{"formula": "Tl2CeS2Br2", "space_group": "I4/mmm", "property": "refractive index and optical absorption", "method": {"name": "r²SCAN+rVV10 by independent particles, moved to HSE06's gap, without excitons, local fields, phonons or spin–orbit coupling", "program": "dft", "known_error": "In our tests on 54 crystals with direct gaps over 1.2 eV, it missed the refractive index measured below the gap by 3% on average, while Abbe numbers were about a quarter too high, and absorption near the edge was often only half the measured."}, "notes": ["If p, d or f levels of Tl form a band edge, spin–orbit coupling mixes them, which can brighten a weak or forbidden transition, though not one that parity forbids, and can shrink the spread between polarisations. r²SCAN+rVV10 misplaces the f levels of Ce, so the transitions from or to them are unreliable.", "The onsets share the error of HSE06's gap. In our three tests on gaps that end in an empty f level, HSE06 without spin–orbit coupling lay 0 to 1.1 eV above the measured optical gap.", "In our tests on five halides of Tl or Pb, HSE06's gap with the coupling was 0.4 to 1.0 eV narrower than the measured one.", "Coordinates of k are in the reciprocal axes of the conventional cell.", "The remaining notes are on the crystal's structure and ground state.", "r²SCAN leaves the 4f electron of trivalent Ce at the Fermi level, which can make an insulator a metal. A partly filled 4f shell has several states in r²SCAN, and a calculation can end in one that is up to 0.1 eV per atom above the lowest.", "Without spin–orbit coupling, a narrow gap in r²SCAN+rVV10 of a compound of Sb, Te, Hg or Tl can be too wide as well as too narrow.", "With spin–orbit coupling a gap in r²SCAN+rVV10 is usually too narrow, so it needn't be nearer the real one than the gap without."], "caution": "Some of these results are doubtful; see the notes after them.", "structure": {"cell": {"a": 5.292, "c": 16.461}, "sites": [["Tl", "4e", 0, 0, 0.3758], ["Ce", "2a", 0, 0, 0], ["S", "4c", 0, 0.5, 0], ["Br", "4e", 0, 0, 0.1728]], "relaxed_in": "r²SCAN+rVV10", "starting_structure": "a calculated one from the Alexandria database"}, "values": {"refractive_index_at_long_wavelengths": 2.44, "electronic_permittivity": 5.94, "refractive_index_at_589_nm": 2.69, "refractive_index_at_589_nm_by_polarisation": {"across c": 2.71, "along c": 2.65}, "birefringence_at_long_wavelengths": 0.184, "birefringence_at_589_nm": 0.055, "abbe_number": null, "onset_of_direct_absorption_at_1_per_μm_eV": 1.68, "onset_above_band_gap_eV": 0.04, "onset_of_direct_absorption_at_10_per_μm_eV": 2.43, "direct_absorption_at_589_nm_per_μm": 4.9, "efficiency_of_an_ideal_solar_cell_0.5_μm_thick_by_direct_absorption_percent": 28.5}, "ground_state": {"method": "r²SCAN+rVV10", "program": "dft", "energy_above_hull_meV_per_atom": 122, "magnetic_order": "none"}, "notes_on_the_results": {"notes": ["Every transition is moved up by 0.69 eV, which makes the least direct gap 1.64 eV, as in HSE06. That is also its band gap.", "The transition across r²SCAN+rVV10's least direct gap, at the zone-boundary point k = (0.5, 0.5, 0), is forbidden or nearly so: its Kane energy 2|p|²/m is under 0.01 eV. No transition at that point up to 3.0 eV higher has a mean Kane energy of 1 eV.", "Some polarisation reaches 1 per μm at 1.68 eV, and at 2.20 eV all of them do, a spread of 0.52 eV. By axis, it is first reached at 1.68 eV across c and 2.20 eV along c.", "Up to 9 eV, the mean ε₂, smoothed by 0.1 eV, has peaks of 1.6 at 1.9 eV, 5.0 at 2.6 eV, 3.7 at 3.4 eV and 8.3 at 5.6 eV.", "Light of 589 nm lies above the direct gap, so the index there is the real part of a complex one, which we haven't tested and which can change fast with the wavelength. The mean index rises by 0.2591 from 656 to 486 nm, for an Abbe number of 6.5, which doesn't count, since the crystal absorbs at or near those wavelengths.", "Sunlight (AM1.5G) offers 24.3 mA/cm² above the band gap of 1.64 eV, of which a film 500 nm thick on a mirror, with no reflection at its front, absorbs 23.0. With only the radiative loss of a perfect absorber with that gap, a film's efficiency would be 28.5%.", "Spin–orbit coupling, which is left out, narrows the least direct gap by 0.17 eV, and may move the onsets by as much. The absorption at 589 nm could then be much stronger.", "The remaining notes are on the crystal's structure and ground state.", "Its Ce comes out tetravalent, with no moment, which is doubtful in a compound without N, O, F or Cl: in our tests Ce was trivalent in all 30 such compounds that had a gap and a measured structure, though most of their formulas ask for that. So the real crystal, if it exists, may have moments on Ce, and then a narrower gap or none, whatever the method's usual error."]}, "run_times": {"this_property": ["HSE06 single point with band energies (7 atoms, 75 k-points, bands at 4 k-points): 39 s on 16 vCPUs (AMD EPYC).", "r²SCAN+rVV10 single point with independent-particle optics (7 atoms, 147 k-points, 85 bands, k·p interpolation between the k-points): 83 s on 4 vCPUs (Intel Xeon).", "r²SCAN+rVV10 single point with independent-particle optics (7 atoms, 147 k-points, 1 k-point for the optics, 25 empty bands): 51 s on 4 vCPUs (Intel Xeon).", "Together these used 19 vCPU-minutes."]}}